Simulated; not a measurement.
{"formula": "Sb3AsS6", "space_group": "Cmc2_1", "property": "orbital make-up of the electronic states", "method": {"name": "r²SCAN+rVV10, with Löwdin's projections of the states", "program": "our DFT code", "known_error": "In our tests on 61 crystals, our DFT code and VASP agreed within 0.05 eV on a centre and 1 point on a share nine times in ten, but another choice of orbitals often changes a share by 10 to 60% of itself, and typically moves a centre by 0.1 eV, or by 0.3 for an early metal's d and 0.7 for a metal's p."}, "notes": ["Our DFT code projects the states on free atoms' orbitals, made orthogonal by Löwdin's method, and our own script averages over energy, so counts and shares are approximate.", "A shell's centre is the mean energy of the middle 80% of its filled states, over all its element's atoms, and its marks are the means around their 10% and 90% points. Its count includes its share of the bonds, so a formally empty shell has one too.", "Energies are from the valence-band top, and states are counted down to −17 eV. A shell may have gaps between its marks, so its centre is a mean and needn't be a level. Weight in a distant band can pull a mark far out, and the centre too.", "The shares of the highest filled and the lowest empty state are means over any states that are degenerate with them. Those within 0.3 eV can differ, since a flatter band nearby can outweigh that state.", "The rest of the states lies in shells that aren't named, such as most elements' outer s, or in no orbital, as between the atoms.", "These states are calculated without spin–orbit coupling, which would split Sb 5p.", "The remaining notes are on the crystal's structure and ground state.", "The gap in r²SCAN+rVV10 is typically 20 to 30% too narrow, by our tests."], "caution": "The crystal's structure or ground state is in some doubt; see the notes after the results.", "structure": {"cell": {"a": 10.45, "b": 15.54, "c": 6.658}, "sites": [["Sb", "4a", 0, 0.1093, 0], ["Sb", "8b", 0.1907, 0.3799, 0.103], ["As", "4a", 0, 0.3273, 0.529], ["S", "4a", 0, 0.2544, 0.8337], ["S", "4a", 0, 0.4619, 0.2236], ["S", "8b", 0.1625, 0.2635, 0.3622], ["S", "8b", 0.17, 0.029, 0.8213]], "relaxed_in": "r²SCAN+rVV10", "starting_structure": "a calculated one from the Alexandria database"}, "values": {"filled_shells": {"Sb 5s": {"electrons_per_atom": 1.8, "centre_eV": -8.18, "lower_mark_eV": -13.5, "upper_mark_eV": -1.5}, "Sb 5p": {"electrons_per_atom": 2.4, "centre_eV": null, "lower_mark_eV": null, "upper_mark_eV": -1.1}, "As 4s": {"electrons_per_atom": 1.8, "centre_eV": -10.26, "lower_mark_eV": -14.9, "upper_mark_eV": -1.7}, "As 4p": {"electrons_per_atom": 2.7, "centre_eV": null, "lower_mark_eV": null, "upper_mark_eV": -1.3}, "S 3p": {"electrons_per_atom": 4.6, "centre_eV": -2.45, "lower_mark_eV": -6.1, "upper_mark_eV": -0.5}}, "shares_within_0.3_eV_of_the_valence_band_top_percent": {"S 3p": 75, "Sb 5p": 10, "Sb 5s": 6, "As 4p": 4, "As 4s": 3, "the rest": 2}, "shares_within_0.3_eV_of_the_conduction_band_bottom_percent": {"Sb 5p": 52, "S 3p": 15, "As 4p": 14, "Sb 5s": 1, "As 4s": 1, "the rest": 18}, "shares_of_the_highest_filled_state_percent": {"S 3p": 77, "Sb 5p": 10, "Sb 5s": 7, "As 4s": 2, "As 4p": 1, "the rest": 3}, "shares_of_the_lowest_empty_state_percent": {"Sb 5p": 52, "As 4p": 17, "S 3p": 12, "the rest": 19}}, "ground_state": {"method": "r²SCAN+rVV10", "program": "our DFT code", "energy_above_hull_meV_per_atom": 102, "magnetic_order": "none"}, "notes_on_the_results": {"notes": ["Part of Sb 5p lies far down, among the s bands, which pull its lower mark down to −11.9 eV, and can pull its centre too, which comes out at −4.10 eV, so neither is given as a value.", "Part of As 4p lies far down, among the s bands, which pull its lower mark down to −12.6 eV, and can pull its centre too, which comes out at −4.72 eV, so neither is given as a value.", "The remaining notes are on the crystal's structure and ground state.", "The crystal's relaxation moved far from the starting structure.", "Another structure of this formula, one from the Materials Project in space group Pmc2_1, whose strongest bonds, judged by their lengths, form chains, lies 82 meV per atom below the crystal."]}, "run_times": {"this_property": ["Our DFT code, r²SCAN+rVV10 single point with density of states (20 atoms, 36 k-points, 441-point k-mesh for the density of states): 73 s on 16 vCPUs (AMD EPYC)."]}}